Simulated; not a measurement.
{"formula": "BaThBr6", "space_group": "Pmma", "property": "point defect", "of": {"defect": "interstitial H"}, "method": {"name": "HSE06 supercell at one k-point, with the atoms held where r²SCAN+rVV10 left them after a search in PBEsol, and corrected for its size", "program": "VASP 6.6.1, with our DFT code for the band gap and the permittivities, and pydefect 0.10.1 for the correction", "known_error": "Hydrogen's levels were 0.09 eV from measured ones on average in eight semiconductors, though in wide gaps it came out deep where a shallow state is also seen."}, "notes": ["Charges from +1 to −1 were calculated, in a supercell of 48 atoms whose images lie 10.5 Å apart. There, at one mean-value k-point, away from Γ, VASP relaxed eleven defect structures with PBEsol, and then, with r²SCAN+rVV10, the best at each charge that the defect held. A relaxation stops, often at its first step in the second functional, once it is predicted to gain under 4 meV more in the first or 8 meV in the second, and that gain is counted. One that runs out of steps may have up to 50 meV left. The size correction (after Kumagai and Oba) uses a static permittivity of 7.4 to 14.3 by axis.", "Only its likeliest places were calculated, so a lower one may have been missed. Only the nearest neighbours are listed, so longer bonds may be left out.", "The remaining notes are on the crystal's structure and ground state.", "The gap of a halide in r²SCAN+rVV10 is typically 25 to 35% too narrow, by our tests.", "With spin–orbit coupling a gap in r²SCAN+rVV10 is usually too narrow, so it needn't be nearer the real one than the gap without."], "caution": "Some of these results are doubtful; see the notes after them.", "structure": {"cell": {"a": 9.434, "b": 4.545, "c": 11.584}, "sites": [["Ba", "2e", 0.25, 0, 0.2472], ["Th", "2f", 0.25, 0.5, 0.7682], ["Br", "2e", 0.25, 0, 0.5899], ["Br", "2f", 0.25, 0.5, 0.0405], ["Br", "4i", 0.0717, 0, 0.8622], ["Br", "4j", 0.0366, 0.5, 0.3497]], "relaxed_in": "r²SCAN+rVV10", "starting_structure": "a calculated one from the Materials Project"}, "values": {"host_band_gap_eV": 4.0, "stable_charges": [1, -1], "transition_levels": [{"charges": "+1/-1", "above_valence_band_eV": 2.29, "below_conduction_band_eV": 1.71}]}, "ground_state": {"method": "r²SCAN+rVV10", "program": "our DFT code", "energy_above_hull_meV_per_atom": 45, "magnetic_order": "none"}, "notes_on_the_results": {"notes": ["VASP then ran HSE06 on three of the defect's structures and on the perfect cell, with the atoms held. Those are the states that were stable in r²SCAN or might become so, and the hybrid hasn't tested any other charge. The valence-band top is the perfect cell's highest level, moved by r²SCAN's step from its k-point to the true top, and the gap of 4.0 eV is HSE06's by our DFT code. These values leave out spin–orbit coupling, which narrows the ground state's gap by 0.17 eV.", "As the Fermi level rises through the gap, the defect's charge goes from +1 to −1. (+1/−1) lies 2.29 eV above the valence-band top and 1.71 eV below the conduction-band bottom. It takes more than one electron at once (negative U), and there the charge 0 lies 0.93 eV higher.", "Counting from the valence-band top, the study from r²SCAN+rVV10's energies, in the same gap, has (+1/−1) at 2.27 eV.", "At a charge of +1, it has 1 Br at 1.48 Å. At a charge of −1, it has 1 Th at 2.02 Å.", "Much of the conduction-band bottom lies on Th, whose 5f levels r²SCAN+rVV10 misplaces, so the defect's levels are less sure than usual.", "HSE06 often makes so wide a gap too narrow, by a few tenths of an eV or, in the widest, by over 2 eV, so levels may lie further from one edge or both than is given, and one just inside the true gap may be missed."]}, "run_times": {"this_property": ["Our DFT code, r²SCAN single point, 2 runs (16 atoms): 12 s (20 k-points) and 25 s (84 k-points) on 4 vCPUs (AMD EPYC).", "Our DFT code, r²SCAN single point with band energies, 2 runs (16 atoms, 20 k-points): 8 s (bands at 26 k-points) and 18 s (bands at 55 k-points) on 16 vCPUs (AMD EPYC).", "Our DFT code, HSE06 single point with band energies (16 atoms, 20 k-points, bands at 2 k-points): 3.4 min on 16 vCPUs (Intel Xeon).", "Our DFT code, r²SCAN single point with band energies (16 atoms, 63 k-points, bands at 4 k-points): 12 s on 4 vCPUs (Intel Xeon).", "Our DFT code, r²SCAN DFPT Γ-point phonons, permittivity and Born charges with their ground state (16 atoms, 20 k-points, further k-points of its own for the field's response): 46 s on 16 vCPUs (Intel Xeon).", "pydefect, finite-size charge corrections, 13 runs: 2 to 3 s each on 4 vCPUs, summing to 28 s.", "Its runs, timed or not, include those on the perfect crystal, and the semilocal search for the defect's structures."]}}